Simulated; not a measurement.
{"formula": "La2RuAuIn", "space_group": "P2_1/m", "property": "optical response and colour of a metal", "method": {"name": "r²SCAN", "program": "dft", "known_error": "In our tests on 21 metals, its reflectance near 633 nm missed the measured one by 4 percentage points in the median, but by 19 to 28 in copper, TiN and AuAl₂, and in an earlier test by 38 in VN."}, "notes": ["The spectrum is that of independent particles, without local fields or spin–orbit coupling. The free electrons' damping isn't calculated, but taken as 0.1 eV. The transitions between bands are smeared by 0.1 eV, and their lifetimes, which would smooth peaks and dips, are left out.", "A reflectance is a flat surface's at normal incidence, and the colour is that of its mirror reflection in daylight. They and ε are means over polarisations. The film is free-standing and has that mean ε, and the sunlight is AM1.5G. The sphere is far smaller than the wavelength, and a value for a range is a mean over photon energy.", "r²SCAN puts the filled d bands of Au too high, so any transitions from them begin too low, in a true metal by some tenths of an eV. r²SCAN misplaces the f levels of La, so the transitions from or to them are unreliable.", "The lowest plasmon is taken as the first energy at which ε₁ rises through zero with an ε₂ under 2, or under 5 if that zero is sharp. The strongest peak of energy loss can lie far higher. Over 8 eV ε₁ often grazes zero, so the plasmon can be many eV wide, and another zero could have counted. Its energy hasn't been tested against measurement."], "structure": {"cell": {"a": 7.962, "b": 4.134, "c": 8.288, "beta": 109.49}, "sites": [["La", "2e", 0.0385, 0.25, 0.2382], ["La", "2e", 0.6472, 0.25, 0.3801], ["Ru", "2e", 0.1119, 0.25, 0.63], ["Au", "2e", 0.6709, 0.25, 0.7917], ["In", "2e", 0.3369, 0.25, 0.958]], "relaxed_in": "r²SCAN", "starting_structure": "a calculated one from the Alexandria database"}, "values": {"unscreened_plasma_energy_of_free_electrons_eV": 2.68, "least_unscreened_plasma_energy_over_polarisations_eV": 2.56, "polarisation_of_plasmon_and_onset": "none, as they are those of the mean ε", "lowest_plasmon_eV": 11.42, "interband_onset_eV": null, "reflectance_percent": {"450 nm": 54, "550 nm": 55, "633 nm": 56, "650 nm": 57}, "permittivity_at_633_nm": {"ε1": -1.1, "ε2": 23}, "interband_ε2": {"0.5 eV": 60, "0.75 eV": 46, "1 eV": 37, "1.25 eV": 30, "1.5 eV": 30, "2 eV": 22, "3 eV": 14, "5 eV": 8.1}, "plasmonic_quality_−ε1/ε2_at_633_nm": 0.05, "colour_CIELAB": {"L*": 79, "a*": 1, "b*": 1, "C*": 2}, "sunlight_absorbed_by_an_opaque_piece_percent": 42, "daylight_through_a_10_nm_film_percent": 22, "width_of_hyperbolic_range_eV": 0.0, "absorption_of_a_small_sphere_in_water_um2_per_um3": {"400 to 700 nm": 15, "700 to 1350 nm": 4.9}, "mean_interband_ε2_from_800_to_2500_nm": 39}, "ground_state": {"method": "r²SCAN", "program": "dft", "energy_above_hull_meV_per_atom": 41, "magnetic_order": "none"}, "notes_on_the_results": {"notes": ["The free electrons' plasma energy is 2.68 eV (2.8 along b, 2.7 along a and 2.6 perpendicular to the ab plane). The mean ε₁ first rises through zero at 0.56 eV, but with an ε₂ of 60 that is too damped to count as a plasmon. The lowest zero that is sharp, or has little loss, is the plasmon at 11.42 eV.", "The mean ε₂ of the transitions between bands is already over 1 at 0.3 eV, the lowest energy that is looked at, so no onset is given. A clear window, in which it stays under 1 just above the plasmon, is looked for only where the plasmon lies under 5 eV.", "At 633 nm, by axis, ε is −5.5 + 26i along b, −0.29 + 21i at 7° from c and 2.3 + 21i nearly perpendicular to the bc plane. Depending on the polarisation, the reflectance runs from 52 to 62%, a contrast of 9 points by the unrounded values.", "The absorption of a small sphere of it in water has no strong, clear peak between 0.5 and 5 eV, but rises to 65 μm² per μm³ by 5 eV. The sphere's plasmon needs ε₁ near −3.5 and a small ε₂.", "From 1.52 eV to 2.76 eV, ε₁ is negative for one polarisation and positive for another, and that is the widest of several such stretches. But to count as hyperbolic it has to be larger in size than ε₂ in both, and no such range is 0.05 eV wide. Within that stretch it comes nearest at 1.76 eV, where ε is −6.7 + 30i along b and 4.8 + 21i at 52° from a."]}, "run_times": {"this_property": ["r²SCAN single point with independent-particle optics (10 atoms, 270 k-points, 201 bands, k·p interpolation between the k-points): 93 s on 16 vCPUs (AMD EPYC)."]}}